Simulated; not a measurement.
{"formula": "(NH4)2HgCl4·H2O", "space_group": "Pbam", "property": "electric field gradients and quadrupole couplings", "method": {"name": "r²SCAN+rVV10", "program": "dft", "known_error": "These runs use's own PAW data, which differ from the ground state's."}, "notes": ["The gradients are for atoms at rest. Vzz is the tensor's principal value of largest size. A coupling is the size of eQVzz/h, for the isotope's tabulated quadrupole moment Q (Stone, IAEA, INDC(NDS)-0833, 2021). A site's number counts its element's sites in the structure's order.", "Spin–orbit coupling is left out, which can move the gradients at and beside Hg. In our tests it moved some heavy elements' by next to nothing, and Bi's in Bi₂Se₃ by over half.", "We haven't compared a gradient at Hg with measurement, so the known error doesn't cover it.", "Our tests had no ²H, and no ¹⁴N in a molecule. Where water or a CH₃, NH₃ or NH₄ group turns, a measured coupling is an average, and can be far smaller.", "The remaining notes are on the crystal's structure and ground state.", "In a crystal of molecules, the gap in r²SCAN+rVV10 was typically 35 to 45% narrower than by G₀W₀ in our tests."], "caution": "Some of these results are doubtful; see the notes after them.", "structure": {"cell": {"a": 8.449, "b": 11.803, "c": 8.788}, "sites": [["N", "4g", 0.0762, 0.3493, 0], ["N", "4h", 0.1025, 0.2983, 0.5], ["H", "4g", -0.0093, 0.7226, 0], ["H", "4g", 0.1928, 0.3272, 0], ["H", "4h", 0.1652, 0.3731, 0.5], ["H", "4h", 0.1785, 0.2299, 0.5], ["H", "8i", 0.0322, 0.2914, 0.4053], ["H", "8i", 0.0877, 0.5208, 0.3112], ["H", "8i", 0.0512, 0.3971, 0.0955], ["Hg", "4e", 0, 0, 0.2207], ["O", "4f", 0, 0.5, 0.2442], ["Cl", "4g", 0.2052, 0.0765, 0], ["Cl", "4h", 0.252, 0.5534, 0.5], ["Cl", "8i", 0.123, 0.8156, 0.246]], "relaxed_in": "r²SCAN+rVV10", "starting_structure": "a measured one from the Crystallography Open Database"}, "values": {"sites": {"N1": {"Vzz_1e21_V_per_m2": -0.73, "asymmetry": 0.89, "isotope": "14N", "quadrupole_coupling_size_MHz": 0.359, "highest_NQR_line_MHz": 0.35}, "N2": {"Vzz_1e21_V_per_m2": -0.4, "asymmetry": 0.59, "isotope": "14N", "quadrupole_coupling_size_MHz": 0.198, "highest_NQR_line_MHz": 0.178}, "H1": {"Vzz_1e21_V_per_m2": 3.16, "asymmetry": 0.01, "isotope": "2H", "quadrupole_coupling_size_MHz": 0.218, "highest_NQR_line_MHz": 0.164}, "H2": {"Vzz_1e21_V_per_m2": 3.17, "asymmetry": 0.01, "isotope": "2H", "quadrupole_coupling_size_MHz": 0.219, "highest_NQR_line_MHz": 0.165}, "H3": {"Vzz_1e21_V_per_m2": 2.78, "asymmetry": 0.01, "isotope": "2H", "quadrupole_coupling_size_MHz": 0.192, "highest_NQR_line_MHz": 0.144}, "H4": {"Vzz_1e21_V_per_m2": 2.7, "asymmetry": 0.0, "isotope": "2H", "quadrupole_coupling_size_MHz": 0.187, "highest_NQR_line_MHz": 0.14}, "H5": {"Vzz_1e21_V_per_m2": 2.93, "asymmetry": 0.01, "isotope": "2H", "quadrupole_coupling_size_MHz": 0.202, "highest_NQR_line_MHz": 0.152}, "H6": {"Vzz_1e21_V_per_m2": 3.49, "asymmetry": 0.11, "isotope": "2H", "quadrupole_coupling_size_MHz": 0.241, "highest_NQR_line_MHz": 0.188}, "H7": {"Vzz_1e21_V_per_m2": 2.55, "asymmetry": 0.0, "isotope": "2H", "quadrupole_coupling_size_MHz": 0.176, "highest_NQR_line_MHz": 0.132}, "Hg": {"Vzz_1e21_V_per_m2": -33.9, "asymmetry": 0.05, "Vzz_axis": "towards a neighbouring Cl", "isotope": "201Hg", "quadrupole_coupling_size_MHz": 317, "highest_NQR_line_MHz": 159}, "O": {"Vzz_1e21_V_per_m2": -13.0, "asymmetry": 0.88, "isotope": "17O", "quadrupole_coupling_size_MHz": 8.02, "highest_NQR_line_MHz": 2.16}, "Cl1": {"Vzz_1e21_V_per_m2": -7.34, "asymmetry": 0.26, "isotope": "35Cl", "quadrupole_coupling_size_MHz": 14.5, "highest_NQR_line_MHz": 7.33}, "Cl2": {"Vzz_1e21_V_per_m2": -1.78, "asymmetry": 0.16, "isotope": "35Cl", "quadrupole_coupling_size_MHz": 3.52, "highest_NQR_line_MHz": 1.77}, "Cl3": {"Vzz_1e21_V_per_m2": 17.2, "asymmetry": 0.13, "isotope": "35Cl", "quadrupole_coupling_size_MHz": 34.1, "highest_NQR_line_MHz": 17.1}}}, "ground_state": {"method": "r²SCAN+rVV10", "program": "dft", "energy_above_hull_meV_per_atom": 0, "magnetic_order": "none"}, "notes_on_the_results": {"notes": ["Among the atoms of Hg, Vzz lies along 2 different directions.", "Where the asymmetry is near 1, Vzz's sign and axis say little.", "The remaining notes are on the crystal's structure and ground state.", "Its volume ends 6% smaller than in the measured structure from which it began. The calculation leaves out thermal and zero-point expansion."]}, "run_times": {"this_property": ["r²SCAN+rVV10 single point with electric field gradients (72 atoms, 54 k-points): 1.8 min on 4 vCPUs (Intel Xeon)."]}}